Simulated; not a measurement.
{"material": "amorphous Ge₂₆Te₃₉Se₃₅", "family": "selector and phase-change alloys", "design": {"base": "Te", "second": "Ge", "second_percent": 26, "third": "Se", "third_percent": 35, "fourth": null, "fourth_percent": 0}, "nominal_atomic_percent": {"Ge": 26.0, "Se": 35.0, "Te": 39.0}, "method": "One cell of this glass, which learned potentials quenched from the melt and DFT then relaxed. One cell's values scatter about the glass's. The melts were cooled under a load, which was chosen to bring six trial glasses near their measured densities. So fast a quench leaves more disorder than a real glass has, and the composition may really crystallise or unmix. VASP then calculated the cells in r²SCAN+rVV10 at one k-point, without spin. A cell counts as relaxed if no force is over 0.15 eV/Å. A learned potential proposes how the ions follow a strain or a field, and directions in which it slides are pinned. That can leave one cell's modulus a fifth too high. The moduli are Voigt's averages, an upper bound. Neighbours are counted within 0.4 Å of the sum of their covalent radii but not across four-membered rings, and their means are over the atoms. The mean bond length averages each kind of bond's median. The formation energy is from the elements' crystals and molecules, whose runs had their own cutoff and k-meshes, with no correction. The electrons' responses are plain r²SCAN's. The spectrum is of independent electrons on a finer mesh, with the empty bands raised by HSE06's shift. Tauc's line is fitted where α is 100,000 to 400,000 per cm. The index is at 1550 nm, from that spectrum alone. The index leaves out the defects' absorption, below the Tauc gap or under 0.25 eV in r²SCAN. A nearly gapless cell's index can be a fifth from the others'.", "check_against_measurements": {"summary": "Against measurements on chalcogenide films and glasses, this method's mean error, and its root-mean-square error in a change, were: density 3% low and 4% (32 cases, and 1 with no value); Young's modulus 14% low and 20% (32 cases); index 7% high and 11% (18 cases); dielectric constant κ 4% high and 24% (8 cases, and 2 with no value); Tauc gap 22% low and 29% (27 cases). Over amorphous materials of all sorts, they were 1% high and 2% for 50 bond lengths, and 1% high and 13% for 53 coordination numbers. Between like materials the Tauc gap did no better than predicting no change. There were too few cases to judge dielectric constant κ. No formation energy or thermal conductivity was compared.", "properties": {"density": {"bar": "met", "least_change_taken_as_resolved": "10%"}, "Young's modulus": {"bar": "missed, with an error in a change of 20%, against a bar of 13% and 44% for predicting no change", "least_change_taken_as_resolved": "22%"}, "refractive index": {"bar": "missed, with an error in a change of 11%, against a bar of 3.5% and 22% for predicting no change", "least_change_taken_as_resolved": "13%"}, "mean bond length": {"bar": "missed, with an error in a change of 2.7% among films, against a bar of 2% and 22% for predicting no change", "least_change_taken_as_resolved": "4%"}, "mean coordination number": {"bar": "missed, with an error in a change of 13% (15% among films), against a bar of 10% and 69% for predicting no change", "least_change_taken_as_resolved": "17%"}}, "failed": {"Tauc gap, between like materials": "an error in a change of 29%, against a bar of 9% and 24% for predicting no change"}}, "atoms_in_the_cell": {"Ge": 26, "Se": 35, "Te": 39}, "density_g_per_cm3": 4.825, "youngs_modulus_gpa": 19.101, "mean_coordination": 2.52, "mean_bond_length_angstrom": 2.528, "formation_energy_ev_per_atom": -0.064, "refractive_index": 3.236, "tauc_gap_ev": 1.014, "bulk_modulus_gpa": 15.476, "shear_modulus_gpa": 7.379, "electronic_dielectric_constant": 9.913, "hse06_gap_between_levels_at_gamma_ev": 1.028, "failures": [], "structure_from_the_learned_potential": {"cubic_cell_side_angstrom": 14.816, "positions_angstrom": {"Ge": [[13.2, 11.374, 13.548], [13.122, 2.345, 7.063], [3.716, 6.79, 2.337], [4.551, 3.918, 8.669], [9.877, 9.744, 14.342], [7.146, 4.78, 10.947], [13.474, 5.586, 8.882], [1.086, 2.579, 9.342], [8.577, 6.656, 7.801], [9.681, 0.343, 2.454], [12.111, 7.545, 1.3], [6.995, 1.437, 9.388], [2.936, 13.102, 2.322], [1.786, 6.126, 7.938], [13.638, 8.91, 10.534], [12.367, 0.834, 3.891], [2.551, 12.337, 5.848], [3.223, 9.543, 3.66], [1.722, 9.433, 9.602], [4.727, 0.791, 6.3], [5.695, 5.498, 14.577], [3.606, 2.29, 0.801], [6.392, 1.024, 3.208], [1.393, 13.592, 14.014], [13.979, 13.741, 6.412], [9.527, 7.431, 4.89]], "Se": [[6.013, 6.361, 1.998], [9.018, 4.923, 9.452], [3.051, 11.369, 9.816], [2.924, 14.311, 4.593], [12.135, 3.652, 8.817], [12.354, 0.151, 7.645], [7.59, 6.204, 5.641], [1.331, 10.757, 4.481], [0.683, 2.465, 7.035], [13.047, 11.712, 5.631], [0.893, 8.533, 11.674], [3.399, 2.188, 9.846], [5.736, 3.145, 0.041], [6.428, 2.925, 7.587], [2.622, 5.178, 0.892], [9.264, 0.916, 9.008], [14.281, 13.293, 12.654], [14.573, 1.117, 10.578], [10.425, 14.452, 4.593], [3.133, 8.028, 8.316], [2.964, 8.829, 1.41], [0.998, 14.437, 1.34], [11.379, 7.998, 13.868], [3.342, 7.318, 4.617], [14.54, 0.019, 4.398], [12.195, 7.02, 10.281], [10.741, 7.26, 6.948], [9.446, 11.243, 6.426], [8.401, 13.454, 1.369], [5.185, 5.764, 10.02], [6.643, 2.485, 11.495], [3.342, 4.717, 6.81], [14.483, 9.742, 8.484], [8.3, 2.27, 2.476], [12.27, 10.618, 11.446]], "Te": [[7.262, 12.501, 8.218], [6.462, 10.518, 0.441], [7.801, 6.074, 13.127], [10.624, 14.772, 12.99], [10.707, 2.698, 12.136], [3.47, 6.407, 13.586], [5.398, 10.93, 3.889], [2.697, 11.365, 14.214], [8.024, 14.754, 14.009], [9.181, 13.353, 10.025], [4.673, 11.044, 6.586], [12.998, 9.723, 2.423], [5.013, 3.02, 4.302], [13.949, 2.468, 12.809], [14.402, 6.376, 6.586], [5.312, 14.243, 9.183], [10.556, 6.066, 2.852], [9.466, 9.631, 10.157], [0.92, 5.079, 10.283], [1.962, 2.677, 13.457], [13.109, 3.697, 0.85], [11.077, 12.06, 0.055], [12.022, 0.639, 1.311], [6.9, 14.379, 5.268], [2.521, 2.82, 3.192], [4.952, 14.774, 1.197], [10.573, 4.128, 14.453], [14.265, 6.239, 0.743], [5.078, 10.266, 11.154], [8.026, 10.443, 12.595], [1.261, 13.277, 7.901], [9.413, 9.976, 4.155], [12.344, 3.275, 4.783], [14.727, 9.872, 0.25], [11.664, 11.104, 7.68], [3.066, 0.225, 12.615], [8.344, 8.72, 1.355], [4.936, 12.428, 12.89], [7.28, 8.692, 8.763]]}}, "structure_relaxed_by_dft": {"cubic_cell_side_angstrom": 14.909, "positions_angstrom": {"Ge": [[13.3, 11.41, 13.601], [13.236, 2.289, 7.135], [3.818, 6.859, 2.367], [4.63, 3.98, 8.687], [9.895, 9.862, 14.263], [7.181, 4.904, 11.004], [13.521, 5.522, 8.994], [1.203, 2.556, 9.255], [8.66, 6.67, 7.792], [9.797, 0.287, 2.517], [12.186, 7.603, 1.189], [7.073, 1.553, 9.489], [3.104, 13.125, 2.406], [1.809, 6.06, 8.096], [13.657, 8.908, 10.533], [12.51, 0.813, 3.938], [2.62, 12.407, 5.922], [3.317, 9.579, 3.769], [1.61, 9.46, 9.537], [4.919, 0.991, 6.445], [5.774, 5.603, 14.655], [3.765, 2.42, 0.771], [6.532, 1.098, 3.385], [1.384, 13.639, 14.179], [13.999, 13.76, 6.455], [9.682, 7.455, 4.855]], "Se": [[6.126, 6.481, 1.98], [9.08, 4.969, 9.516], [2.948, 11.39, 9.843], [3.056, 14.339, 4.639], [12.227, 3.552, 8.915], [12.396, 0.109, 7.69], [7.757, 6.188, 5.593], [1.421, 10.803, 4.566], [0.714, 2.424, 6.963], [13.023, 11.747, 5.744], [0.845, 8.487, 11.601], [3.492, 2.283, 9.938], [5.974, 3.284, 0.076], [6.532, 2.983, 7.603], [2.691, 5.219, 1.009], [9.335, 0.901, 9.261], [14.302, 13.443, 12.873], [14.801, 1.019, 10.44], [10.616, 14.438, 4.613], [3.071, 8.057, 8.296], [3.127, 8.949, 1.474], [1.036, 14.279, 1.486], [11.451, 8.121, 13.852], [3.423, 7.344, 4.666], [14.664, 14.899, 4.492], [12.213, 7.001, 10.326], [10.818, 7.349, 6.98], [9.349, 11.226, 6.337], [8.513, 13.461, 1.491], [5.273, 5.879, 9.938], [6.538, 2.626, 11.544], [3.329, 4.684, 6.856], [14.428, 9.803, 8.469], [8.459, 2.25, 2.578], [12.354, 10.659, 11.482]], "Te": [[7.358, 12.549, 8.706], [6.548, 10.705, 0.203], [7.759, 6.352, 13.11], [10.558, 0.156, 13.209], [10.297, 2.769, 12.238], [3.484, 6.478, 13.777], [5.522, 10.902, 4.162], [2.758, 11.446, 14.198], [7.958, 14.801, 14.298], [8.969, 13.658, 10.665], [4.731, 11.117, 6.795], [13.198, 9.725, 2.326], [5.259, 3.219, 4.339], [13.969, 2.526, 12.339], [14.528, 6.294, 6.734], [5.381, 14.45, 9.165], [10.701, 6.089, 2.797], [9.565, 9.645, 10.055], [0.843, 4.958, 10.396], [1.512, 2.557, 13.93], [13.067, 3.722, 0.603], [11.163, 12.088, 14.905], [12.129, 0.654, 1.364], [7.032, 14.574, 5.472], [2.76, 2.896, 3.331], [5.082, 0.051, 1.398], [10.481, 4.175, 14.571], [14.19, 6.261, 0.215], [4.953, 10.242, 11.119], [8.032, 10.543, 12.484], [1.206, 13.289, 7.927], [9.622, 9.991, 4.112], [12.393, 3.248, 4.887], [14.907, 9.902, 0.174], [11.461, 11.226, 7.775], [2.833, 0.418, 12.808], [8.358, 8.793, 1.134], [4.952, 12.459, 12.783], [7.326, 8.665, 8.807]]}}, "run_times": ["melt and quench on a learned NEP in LAMMPS, and an anneal on PET-MAD-S 1.6, 6 runs (100 atoms): 1,046 to 1,864 s each on 4 vCPUs (AMD EPYC).", "r²SCAN+rVV10 relaxation in VASP, 6 runs (100 atoms): 862 to 1,329 s each on 16 vCPUs (AMD EPYC, Intel Xeon).", "r²SCAN response to a field in VASP, with no result, 3 runs: 167 to 11,402 s each on 16 vCPUs (AMD EPYC, Intel Xeon).", "r²SCAN+rVV10 elastic constants in VASP, 6 runs (100 atoms): 848 to 1,336 s each on 16 vCPUs (AMD EPYC, Intel Xeon).", "HSE06 levels in VASP, 4 runs (100 atoms): 193 to 292 s each on 16 vCPUs (AMD EPYC, Intel Xeon).", "r²SCAN optical spectrum in VASP, 4 runs (100 atoms): 697 to 1,085 s each on 16 vCPUs (AMD EPYC, Intel Xeon).", "r²SCAN response to a field in VASP (100 atoms): 1,621 s on 16 vCPUs (Intel Xeon).", "r²SCAN+rVV10 force constants in VASP (100 atoms): 823 s on 16 vCPUs (Intel Xeon)."]}